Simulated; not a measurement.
{"material": "Au(111) on LiAlO₂(100) (γ-LiAlO₂ structure)", "family": "metal films on oxides and halides", "design": {"metal": "Au(111)", "substrate": "LiAlO2(100)"}, "interface": "Au(111) on LiAlO₂(100) (γ-LiAlO₂ structure)", "metal_structure": "fcc", "model": "A clean film on a clean face, at 0 K. It is strained to a common cell with at least six of its atoms to a layer, and never to a smaller one or a multiple of that, even where the two lattices match, so it usually meets the face at many different sites. The work of adhesion is the work to part them, or twice the metal's surface energy if that is less. The contact angle follows from it by the Young–Dupré equation.", "method": "r²SCAN+rVV10 with PAW, in the DFT code. The learned potential PET-MAD searched for the face's reconstruction and the film's placing, and DFT relaxed the lowest that it found, with the ceramic's lower half held and the film's outer layers rigid. There is no dipole correction. The search had left different reconstructions on the slab's top and its underside, and the film was laid on each. The first is the top's, and the second is the underside's, copied to the top. The work is counted from the more stable interface, which is the second, to the lower of the two bare slabs and of the two free films. The structures, the distances and the work before the sides relax are that interface's. The ceramic's surface energy is that of a slab with the lower of those two reconstructions on both sides, by r²SCAN+rVV10, with its own PAW datasets and a smooth cutoff centred on 540 eV. Each material's crystal, the ceramic's surface energy and the metal's were calculated once beforehand, and aren't among this design's timed runs. The crystals are from the DFT code, and a surface energy whose method isn't given above is from the DFT code.", "check_against_measurements": {"summary": "The work of adhesion was compared with published wetting, mostly read at second hand (Harding 1970, Ogino 1973, Li 1992, Gladkikh 2015, and others). Nearly all is of liquid drops, whose works were divided by 0.78, the median ratio of the liquids' measured tensions to the calculated surface energies. On 46 pairs, changes were 0.73 J/m² off, against 0.84 for predicting none, but changes of substrate alone were no better than predicting none, and Fe, Co and Ni on silica came out about 1 J/m² too low. So the least change is supported only for a change of metal. A single contact angle, fitted to all pairs, does better, at 0.60. Pairs that reacted in the laboratory were left out, though some are allowed here, such as Ti on MgO. The angle was not scored, and the height and the barrier are unchecked. Three pairs that were found later, on Y₂O₃ and BaTiO₃, were missed by 0.4 to 0.6 J/m², and leave those figures nearly as they are. Only 16 of the listed crystals were compared, so the rest are unchecked, as are films of Sb, Bi and compounds.", "properties": {"work of adhesion": {"bar": "missed, with an error in a change of 0.73 J/m² where at most 0.45 was allowed, and 73% of signs right where 80% were needed", "least_change_taken_as_resolved": "0.8 J/m²"}}, "failed": {"a work of adhesion's change between two substrates": "an error in a change of 0.68 J/m², against a bar of 0.45 and 0.60 for predicting no change"}}, "caution": "Some of these results are doubtful; see the notes after them.", "work_of_adhesion_J_per_m2": 0.57, "work_to_part_J_per_m2": 0.57, "work_to_part_before_sides_relax_J_per_m2": 1.46, "work_to_part_by_PET_MAD_J_per_m2": null, "given_back_as_sides_relax_J_per_m2": {"film": 0.09, "ceramic": 0.8}, "contact_angle_degrees": 123, "metal_surface_energy_J_per_m2": 1.22, "ceramic_surface_energy_mean_of_both_faces_J_per_m2": 1.15, "first_layer_above_highest_ceramic_atom_angstrom": 2.3, "first_layer_to_nearest_ceramic_atom": {"Au–O": {"least_angstrom": 2.24, "mean_angstrom": 2.89, "film_atoms": 17, "film_atoms_near_the_least": 5, "near_means_within_angstrom": 0.35}, "Au–Al": {"least_angstrom": 2.52, "mean_angstrom": 3.17, "film_atoms": 17, "film_atoms_near_the_least": 5, "near_means_within_angstrom": 0.35}, "Au–Li": {"least_angstrom": 2.77, "mean_angstrom": 3.22, "film_atoms": 17, "film_atoms_near_the_least": 7, "near_means_within_angstrom": 0.35}}, "in_the_top_angstrom_of_a_cell_of_the_bare_face": "4 O, 2 Li and 2 Al, for the reconstruction under the film", "area_angstrom2": 128.2, "film_principal_strains": [0.0671, -0.0291], "angle_as_laid_between_film_shortest_in_plane_bond_and_face_shortest_repeat_degrees": 15.1, "k_mesh": [3, 2, 1], "electron_barrier_with_HSE06_edges_eV": 3.57, "ceramic_HSE06_gap_on_its_mesh_eV": 6.6, "barrier_range_over_the_middle_atoms_eV": 0.49, "barrier_definition": "The bulk's HSE06 conduction edge, lined up on the electrostatic potential at the slab's middle atoms, less the slab's r²SCAN+rVV10 Fermi level. The range is the span of those atoms' line-ups. That span is between single sites of a thin, relaxed slab, and isn't the mean's error. In 173 test designs the innermost atoms alone moved the mean by at most about 0.25 eV.", "crystals": ["LiAlO₂ is indexed in P41212, with a = 5.143 Å, c = 6.233 Å, as DFT relaxed it. It started from the Crystallography Open Database's entry 4002659, which PET-MAD relaxed first."], "structure_relaxed_by_PET_MAD": {"cell_angstrom": [[-10.285, 0.0, 0.0], [-5.143, -12.466, 0.0], [0.0, 0.0, 28.873]], "elements": ["O", "O", "O", "O", "Al", "Al", "Al", "Al", "Li", "Li", "Li", "Li", "O", "O", "O", "O", "O", "O", "O", "O", "Li", "Li", "Li", "Li", "Al", "Al", "Al", "Al", "O", "O", "O", "O", "O", "O", "O", "O", "Al", "Al", "Al", "Al", "Li", "Li", "Li", "Li", "O", "O", "O", "O", "O", "O", "O", "O", "Li", "Li", "Li", "Li", "Al", "Al", "Al", "Al", "O", "O", "O", "O", "O", "O", "O", "O", "Al", "Al", "Al", "Al", "Li", "Li", "Li", "Li", "O", "O", "O", "O", "O", "O", "O", "O", "Li", "Li", "Li", "Li", "Al", "Al", "Al", "Al", "O", "O", "O", "O", "O", "O", "O", "O", "Al", "Al", "Al", "Al", "Li", "Li", "Li", "Li", "O", "O", "O", "O", "O", "O", "O", "O", "Li", "Li", "Li", "Li", "Al", "Al", "Al", "Al", "O", "O", "O", "O", "Au", "Au", "Au", "Au", "Au", "Au", "Au", "Au", "Au", "Au", "Au", "Au", "Au", "Au", "Au", "Au", "Au", "Au", "Au", "Au", "Au", "Au", "Au", "Au", "Au", "Au", "Au", "Au", "Au", "Au", "Au", "Au", "Au", "Au", "Au", "Au", "Au", "Au", "Au", "Au", "Au", "Au", "Au", "Au", "Au", "Au", "Au", "Au", "Au", "Au", "Au", "Au", "Au", "Au", "Au", "Au", "Au", "Au", "Au", "Au", "Au", "Au", "Au", "Au", "Au", "Au", "Au", "Au"], "positions_angstrom": [[-6.729, -1.522, 5.5], [-1.586, -1.522, 5.5], [-6.729, -7.755, 5.5], [-11.872, -7.755, 5.5], [-8.494, -4.761, 5.856], [-3.351, -4.761, 5.856], [-8.494, -10.994, 5.856], [-13.637, -10.994, 5.856], [-8.514, -1.607, 5.553], [-3.371, -1.607, 5.553], [-8.514, -7.84, 5.553], [-3.371, -7.84, 5.553], [-6.823, -4.838, 5.662], [-11.966, -4.838, 5.662], [-6.823, -11.07, 5.662], [-11.966, -11.07, 5.662], [-9.425, -6.172, 5.994], [-4.282, -6.172, 5.994], [-9.425, -12.405, 5.994], [-14.568, -12.405, 5.994], [-6.071, -3.113, 5.992], [-11.214, -3.113, 5.992], [-6.071, -9.346, 5.992], [-11.214, -9.346, 5.992], [-6.055, -6.355, 6.153], [-11.198, -6.355, 6.153], [-0.912, -0.122, 6.153], [-6.055, -0.122, 6.153], [-9.229, -3.278, 6.252], [-4.086, -3.278, 6.252], [-9.229, -9.511, 6.252], [-4.086, -9.511, 6.252], [-6.168, -0.121, 7.959], [-1.026, -0.121, 7.959], [-6.168, -6.354, 7.959], [-11.311, -6.354, 7.959], [-9.43, -3.096, 8.02], [-4.287, -3.096, 8.02], [-9.43, -9.329, 8.02], [-4.287, -9.329, 8.02], [-9.396, -6.276, 8.099], [-4.254, -6.276, 8.099], [-4.254, -0.043, 8.099], [-9.396, -0.043, 8.099], [-6.012, -3.008, 8.186], [-11.155, -3.008, 8.186], [-6.012, -9.241, 8.186], [-11.155, -9.241, 8.186], [-8.567, -1.688, 8.563], [-3.424, -1.688, 8.563], [-8.567, -7.921, 8.563], [-3.424, -7.921, 8.563], [-6.755, -4.675, 8.671], [-11.898, -4.675, 8.671], [-6.755, -10.908, 8.671], [-11.898, -10.908, 8.671], [-6.813, -1.558, 8.729], [-1.671, -1.558, 8.729], [-6.813, -7.791, 8.729], [-11.956, -7.791, 8.729], [-8.781, -4.545, 8.777], [-3.638, -4.545, 8.777], [-8.781, -10.778, 8.777], [-13.924, -10.778, 8.777], [-6.654, -1.431, 10.495], [-1.521, -1.431, 10.494], [-6.662, -7.666, 10.492], [-11.807, -7.666, 10.491], [-8.616, -4.686, 10.542], [-3.477, -4.692, 10.545], [-8.617, -10.907, 10.543], [-13.763, -10.919, 10.545], [-8.642, -1.563, 10.681], [-3.502, -1.568, 10.675], [-8.646, -7.791, 10.65], [-3.509, -7.809, 10.639], [-6.868, -4.808, 10.737], [-12.014, -4.807, 10.734], [-6.869, -11.032, 10.728], [-12.015, -11.042, 10.724], [-9.44, -6.115, 11.105], [-4.298, -6.13, 11.102], [-9.433, -12.34, 11.105], [-14.596, -12.344, 11.107], [-6.08, -3.116, 11.215], [-11.224, -3.114, 11.212], [-6.088, -9.347, 11.217], [-11.24, -9.353, 11.209], [-6.039, -6.247, 11.302], [-11.178, -6.245, 11.295], [-6.05, -12.472, 11.304], [-11.171, -12.47, 11.295], [-9.262, -3.272, 11.336], [-4.123, -3.276, 11.34], [-9.256, -9.482, 11.333], [-4.099, -9.5, 11.362], [-6.175, -0.104, 13.062], [-1.064, -0.118, 13.074], [-6.183, -6.365, 13.071], [-11.338, -6.36, 13.06], [-9.36, -3.128, 13.114], [-4.216, -3.152, 13.12], [-9.392, -9.336, 13.105], [-4.252, -9.386, 13.137], [-4.184, -6.23, 13.196], [-9.34, -6.153, 13.262], [-14.505, -12.442, 13.215], [-9.331, -12.405, 13.25], [-5.971, -2.967, 13.316], [-11.119, -2.972, 13.289], [-6.012, -9.202, 13.264], [-11.157, -9.222, 13.258], [-8.533, -1.632, 13.483], [-3.395, -1.657, 13.524], [-8.558, -7.851, 13.557], [-3.408, -7.916, 13.619], [-6.831, -4.658, 13.656], [-11.994, -4.656, 13.604], [-6.883, -10.877, 13.682], [-12.05, -10.902, 13.645], [-6.839, -1.533, 13.808], [-1.695, -1.555, 13.838], [-6.851, -7.78, 13.845], [-11.971, -7.791, 13.831], [-8.666, -4.499, 13.929], [-3.548, -4.595, 13.846], [-8.735, -10.718, 13.926], [-13.929, -10.813, 13.935], [-16.256, -6.085, 16.255], [-13.653, -4.993, 16.086], [-10.83, -4.852, 16.373], [-18.448, -4.045, 16.176], [-15.734, -3.1, 16.351], [-16.63, -8.917, 16.254], [-14.01, -7.964, 16.296], [-11.281, -7.675, 16.29], [-18.887, -7.031, 16.33], [-17.108, -12.122, 16.311], [-14.459, -11.014, 16.118], [-11.663, -10.54, 16.402], [-19.166, -10.103, 16.159], [-12.714, -2.345, 16.314], [-15.138, -14.187, 16.316], [-22.728, -13.414, 16.294], [-19.997, -12.819, 16.358], [-17.756, -5.552, 18.644], [-15.032, -4.829, 18.606], [-12.34, -4.11, 18.63], [-9.589, -3.4, 18.628], [-17.213, -2.644, 18.677], [-18.293, -8.6, 18.632], [-15.601, -7.73, 18.691], [-12.89, -6.962, 18.656], [-10.146, -6.36, 18.69], [-18.842, -11.453, 18.662], [-16.1, -10.672, 18.549], [-13.442, -9.876, 18.595], [-20.983, -9.243, 18.678], [-19.545, -14.398, 18.694], [-16.77, -13.656, 18.732], [-14.074, -12.792, 18.606], [-21.615, -12.177, 18.716], [-19.32, -5.017, 21.006], [-16.597, -4.284, 21.006], [-13.874, -3.551, 21.006], [-11.152, -2.817, 21.006], [-8.429, -2.084, 21.006], [-19.925, -7.95, 21.006], [-17.202, -7.217, 21.006], [-14.479, -6.484, 21.006], [-11.757, -5.751, 21.006], [-20.53, -10.884, 21.006], [-17.807, -10.15, 21.006], [-15.084, -9.417, 21.006], [-12.362, -8.684, 21.006], [-21.135, -13.817, 21.006], [-18.412, -13.084, 21.006], [-15.69, -12.35, 21.006], [-12.967, -11.617, 21.006], [-16.093, -5.995, 23.373], [-13.37, -5.262, 23.373], [-10.648, -4.528, 23.373], [-18.21, -3.795, 23.373], [-15.488, -3.062, 23.373], [-16.698, -8.928, 23.373], [-13.975, -8.195, 23.373], [-11.253, -7.462, 23.373], [-18.816, -6.728, 23.373], [-17.303, -11.861, 23.373], [-14.58, -11.128, 23.373], [-11.858, -10.395, 23.373], [-19.42, -9.662, 23.373], [-12.765, -2.329, 23.373], [-15.185, -14.061, 23.373], [-22.748, -13.328, 23.373], [-20.026, -12.595, 23.373]]}, "structure_relaxed_by_DFT": {"cell_angstrom": [[-10.285, 0.0, 0.0], [-5.143, -12.466, 0.0], [0.0, 0.0, 28.873]], "elements": ["O", "O", "O", "O", "Al", "Al", "Al", "Al", "Li", "Li", "Li", "Li", "O", "O", "O", "O", "O", "O", "O", "O", "Li", "Li", "Li", "Li", "Al", "Al", "Al", "Al", "O", "O", "O", "O", "O", "O", "O", "O", "Al", "Al", "Al", "Al", "Li", "Li", "Li", "Li", "O", "O", "O", "O", "O", "O", "O", "O", "Li", "Li", "Li", "Li", "Al", "Al", "Al", "Al", "O", "O", "O", "O", "O", "O", "O", "O", "Al", "Al", "Al", "Al", "Li", "Li", "Li", "Li", "O", "O", "O", "O", "O", "O", "O", "O", "Li", "Li", "Li", "Li", "Al", "Al", "Al", "Al", "O", "O", "O", "O", "O", "O", "O", "O", "Al", "Al", "Al", "Al", "Li", "Li", "Li", "Li", "O", "O", "O", "O", "O", "O", "O", "O", "Li", "Li", "Li", "Li", "Al", "Al", "Al", "Al", "O", "O", "O", "O", "Au", "Au", "Au", "Au", "Au", "Au", "Au", "Au", "Au", "Au", "Au", "Au", "Au", "Au", "Au", "Au", "Au", "Au", "Au", "Au", "Au", "Au", "Au", "Au", "Au", "Au", "Au", "Au", "Au", "Au", "Au", "Au", "Au", "Au", "Au", "Au", "Au", "Au", "Au", "Au", "Au", "Au", "Au", "Au", "Au", "Au", "Au", "Au", "Au", "Au", "Au", "Au", "Au", "Au", "Au", "Au", "Au", "Au", "Au", "Au", "Au", "Au", "Au", "Au", "Au", "Au", "Au", "Au"], "positions_angstrom": [[-6.729, -1.522, 5.5], [-1.586, -1.522, 5.5], [-6.729, -7.755, 5.5], [-11.872, -7.755, 5.5], [-8.494, -4.761, 5.856], [-3.351, -4.761, 5.856], [-8.494, -10.994, 5.856], [-13.637, -10.994, 5.856], [-8.514, -1.607, 5.553], [-3.371, -1.607, 5.553], [-8.514, -7.84, 5.553], [-3.371, -7.84, 5.553], [-6.823, -4.838, 5.662], [-11.966, -4.838, 5.662], [-6.823, -11.07, 5.662], [-11.966, -11.07, 5.662], [-9.425, -6.172, 5.994], [-4.282, -6.172, 5.994], [-9.425, -12.405, 5.994], [-14.568, -12.405, 5.994], [-6.071, -3.113, 5.992], [-11.214, -3.113, 5.992], [-6.071, -9.346, 5.992], [-11.214, -9.346, 5.992], [-6.055, -6.355, 6.153], [-11.198, -6.355, 6.153], [-0.912, -0.122, 6.153], [-6.055, -0.122, 6.153], [-9.229, -3.278, 6.252], [-4.086, -3.278, 6.252], [-9.229, -9.511, 6.252], [-4.086, -9.511, 6.252], [-6.168, -0.121, 7.959], [-1.026, -0.121, 7.959], [-6.168, -6.354, 7.959], [-11.311, -6.354, 7.959], [-9.43, -3.096, 8.02], [-4.287, -3.096, 8.02], [-9.43, -9.329, 8.02], [-4.287, -9.329, 8.02], [-9.396, -6.276, 8.099], [-4.254, -6.276, 8.099], [-4.254, -0.043, 8.099], [-9.396, -0.043, 8.099], [-6.012, -3.008, 8.186], [-11.155, -3.008, 8.186], [-6.012, -9.241, 8.186], [-11.155, -9.241, 8.186], [-8.567, -1.688, 8.563], [-3.424, -1.688, 8.563], [-8.567, -7.921, 8.563], [-3.424, -7.921, 8.563], [-6.755, -4.675, 8.671], [-11.898, -4.675, 8.671], [-6.755, -10.908, 8.671], [-11.898, -10.908, 8.671], [-6.813, -1.558, 8.729], [-1.671, -1.558, 8.729], [-6.813, -7.791, 8.729], [-11.956, -7.791, 8.729], [-8.781, -4.545, 8.777], [-3.638, -4.545, 8.777], [-8.781, -10.778, 8.777], [-13.924, -10.778, 8.777], [-6.661, -1.429, 10.498], [-1.531, -1.424, 10.497], [-6.669, -7.662, 10.495], [-11.816, -7.66, 10.494], [-8.623, -4.681, 10.537], [-3.48, -4.682, 10.541], [-8.62, -10.899, 10.539], [-13.77, -10.911, 10.542], [-8.659, -1.558, 10.647], [-3.517, -1.56, 10.642], [-8.66, -7.783, 10.622], [-3.521, -7.802, 10.614], [-6.873, -4.798, 10.731], [-12.018, -4.797, 10.73], [-6.874, -11.021, 10.731], [-12.022, -11.034, 10.727], [-9.444, -6.108, 11.119], [-4.297, -6.122, 11.108], [-9.436, -12.331, 11.114], [-14.598, -12.337, 11.112], [-6.081, -3.112, 11.202], [-11.231, -3.106, 11.205], [-6.091, -9.337, 11.214], [-11.237, -9.344, 11.195], [-6.042, -6.237, 11.287], [-11.188, -6.236, 11.29], [-6.056, -12.463, 11.297], [-11.178, -12.464, 11.288], [-9.264, -3.263, 11.329], [-4.122, -3.265, 11.344], [-9.251, -9.468, 11.326], [-4.1, -9.488, 11.367], [-6.185, -0.105, 13.052], [-1.073, -0.104, 13.066], [-6.189, -6.35, 13.053], [-11.356, -6.349, 13.054], [-9.372, -3.117, 13.099], [-4.219, -3.136, 13.12], [-9.4, -9.322, 13.092], [-4.257, -9.38, 13.138], [-4.193, -6.223, 13.185], [-9.354, -6.154, 13.241], [-14.509, -12.439, 13.198], [-9.337, -12.397, 13.226], [-5.974, -2.962, 13.328], [-11.128, -2.959, 13.278], [-6.014, -9.184, 13.278], [-11.165, -9.209, 13.231], [-8.546, -1.636, 13.503], [-3.407, -1.651, 13.564], [-8.566, -7.848, 13.581], [-3.422, -7.916, 13.658], [-6.83, -4.651, 13.658], [-11.996, -4.643, 13.63], [-6.89, -10.865, 13.679], [-12.053, -10.896, 13.622], [-6.848, -1.525, 13.803], [-1.699, -1.539, 13.833], [-6.853, -7.755, 13.841], [-11.976, -7.785, 13.822], [-8.673, -4.503, 13.891], [-3.556, -4.588, 13.829], [-8.748, -10.715, 13.896], [-13.926, -10.811, 13.913], [-16.353, -6.236, 16.147], [-13.807, -4.994, 16.031], [-11.016, -4.946, 16.305], [-18.631, -4.254, 16.103], [-15.956, -3.23, 16.243], [-16.662, -9.09, 16.233], [-14.093, -8.01, 16.215], [-11.351, -7.756, 16.267], [-18.965, -7.183, 16.244], [-17.106, -12.143, 16.256], [-14.439, -11.1, 16.09], [-11.672, -10.62, 16.353], [-19.218, -10.21, 16.108], [-12.631, -2.422, 16.285], [-15.099, -14.155, 16.228], [-22.713, -13.398, 16.264], [-19.979, -12.973, 16.268], [-17.792, -5.543, 18.511], [-15.08, -4.876, 18.484], [-12.379, -4.135, 18.558], [-9.631, -3.441, 18.491], [-17.254, -2.649, 18.586], [-18.284, -8.613, 18.555], [-15.603, -7.754, 18.584], [-12.901, -6.977, 18.538], [-10.147, -6.398, 18.569], [-18.849, -11.506, 18.55], [-16.105, -10.713, 18.503], [-13.437, -9.862, 18.489], [-20.961, -9.283, 18.571], [-19.562, -14.482, 18.559], [-16.768, -13.68, 18.632], [-14.064, -12.803, 18.511], [-21.584, -12.213, 18.619], [-19.298, -5.007, 20.84], [-16.575, -4.274, 20.84], [-13.852, -3.54, 20.84], [-11.13, -2.807, 20.84], [-8.407, -2.074, 20.84], [-19.903, -7.94, 20.84], [-17.18, -7.207, 20.84], [-14.458, -6.473, 20.84], [-11.735, -5.74, 20.84], [-20.508, -10.873, 20.84], [-17.785, -10.14, 20.84], [-15.063, -9.407, 20.84], [-12.34, -8.673, 20.84], [-21.113, -13.806, 20.84], [-18.39, -13.073, 20.84], [-15.668, -12.34, 20.84], [-12.945, -11.606, 20.84], [-16.071, -5.984, 23.208], [-13.348, -5.251, 23.208], [-10.626, -4.518, 23.208], [-18.189, -3.785, 23.208], [-15.466, -3.051, 23.208], [-16.676, -8.918, 23.208], [-13.953, -8.184, 23.208], [-11.231, -7.451, 23.208], [-18.794, -6.718, 23.208], [-17.281, -11.851, 23.208], [-14.558, -11.118, 23.208], [-11.836, -10.384, 23.208], [-19.399, -9.651, 23.208], [-12.743, -2.318, 23.208], [-15.163, -14.051, 23.208], [-22.726, -13.318, 23.208], [-20.004, -12.584, 23.208]]}, "notes_on_the_results": {"warnings": ["The interface on the other reconstruction lies within 0.1 J/m² of this one, which is too near to tell which would form. It has a height of 2.64 Å. It has a barrier of 3.20 eV.", "The film lies on a reconstruction that, when bare, is 0.44 J/m² above the other. The work to part assumes that the face has time to rebuild as it's bared, and would be 1.00 J/m² if it hadn't.", "The face's reconstructions come from short searches, so the film or the bare face may prefer yet another."], "why_null": "work_to_part_by_PET_MAD_J_per_m2 wasn't calculated for the slabs that give the work to part."}, "run_times": ["search of a film's placings with PET-MAD (196 atoms): 87 s on 16 vCPUs (Intel Xeon).", "r²SCAN+rVV10 relaxation of a slab, 5 runs (68 to 196 atoms): 88 to 704 s each on 16 vCPUs (AMD EPYC).", "r²SCAN+rVV10 single point of a bare slab, 2 runs (128 atoms): 54 to 69 s each on 16 vCPUs (Intel Xeon).", "r²SCAN+rVV10 single point of a bare film in the DFT code, 2 runs (68 atoms): 95 to 181 s each on 16 vCPUs (Intel Xeon).", "r²SCAN+rVV10 single point of a joined cell, 2 runs (196 atoms): 223 to 556 s each on 16 vCPUs (Intel Xeon).", "r²SCAN+rVV10 single point of a crystal (16 atoms): 6 s on 16 vCPUs (Intel Xeon).", "HSE06 single point of a crystal (16 atoms): 14 s on 16 vCPUs (Intel Xeon).", "search of a film's placings with PET-MAD (196 atoms): 124 s on 16 vCPUs (AMD EPYC).", "r²SCAN+rVV10 relaxation of a joined cell (196 atoms): 887 s on 16 vCPUs (Intel Xeon).", "r²SCAN+rVV10 relaxation of a bare slab, 2 runs (128 atoms): 144 to 362 s each on 16 vCPUs (AMD EPYC, Intel Xeon).", "r²SCAN+rVV10 relaxation of a bare film in the DFT code, 2 runs (68 atoms): 211 to 491 s each on 16 vCPUs (AMD EPYC, Intel Xeon)."]}